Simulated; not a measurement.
{"formula": "Li2GaVO4", "space_group": "P-1", "property": "orbital make-up of the electronic states", "method": {"name": "r²SCAN+U (U = 1 eV on V), with Löwdin's projections of the states", "program": "our DFT code", "known_error": "In our tests on eleven compounds of Cr to Ni, VASP's U, which acts on other orbitals than our DFT code's, gave the d states 1 to 9 points more of the valence edge, in one made the lowest empty state another band's, and moved the d states' centre up by up to 0.4 eV and the anion's p down by up to 0.6 in the five where those were compared, while another choice of orbitals often changes a share by 10 to 60% of itself."}, "notes": ["Our DFT code projects the states on free atoms' orbitals, made orthogonal by Löwdin's method, and our own script averages over energy, so counts and shares are approximate.", "A shell's centre is the mean energy of the middle 80% of its filled states, over all its element's atoms, and its marks are the means around their 10% and 90% points. Its count includes its share of the bonds, so a formally empty shell has one too.", "What a shell has below the lowest energy that is counted, as in the 2s bands of N, O and F, is left out, so its count can be short.", "Energies are from the valence-band top, and states are counted down to −12 eV, or −17 for Ga 4s. A shell may have gaps between its marks, so its centre is a mean and needn't be a level. Weight in a distant band can pull a mark far out, and the centre too.", "The U lowers the filled states of the shell that it acts on and raises the empty ones, so these figures depend on its size.", "The shares of the highest filled and the lowest empty state are means over any states that are degenerate with them. Those within 0.3 eV can differ, since a flatter band nearby can outweigh that state.", "The rest of the states lies in shells that aren't named, such as most elements' outer s, or in no orbital, as between the atoms. Most metals' empty p shells aren't projected on, so their neighbours' counts and shares take in part of that weight.", "The remaining notes are on the crystal's structure and ground state.", "In our tests on oxides, the gap in r²SCAN with a U missed measured ones by 0.5 eV on average, and was about as often too wide as too narrow.", "r²SCAN+U can choose the wrong magnetic order, or give one to a crystal that really has none."], "caution": "The crystal's structure or ground state is in some doubt; see the notes after the results.", "values": {"filled_shells": {"Ga 4s": {"electrons_per_atom": 0.5, "centre_eV": -7.24, "lower_mark_eV": -7.9, "upper_mark_eV": -4.3}, "Ga 4p": {"electrons_per_atom": 0.7, "centre_eV": -5.44, "lower_mark_eV": -6.4, "upper_mark_eV": -3.6}, "V 3d": {"electrons_per_atom": 3.1, "centre_eV": -2.25, "lower_mark_eV": -5.9, "upper_mark_eV": -0.1}, "O 2p": {"electrons_per_atom": 5.1, "centre_eV": -4.01, "lower_mark_eV": -6.3, "upper_mark_eV": -2.4}}, "shares_within_0.3_eV_of_the_valence_band_top_percent": {"V 3d": 77, "O 2p": 20, "Ga 4s": 1, "Ga 4p": 1, "the rest": 1}, "shares_within_0.3_eV_of_the_conduction_band_bottom_percent": {"V 3d": 85, "O 2p": 12, "Ga 4s": 1, "the rest": 2}, "shares_of_the_highest_filled_state_percent": {"V 3d": 74, "O 2p": 24, "Ga 4p": 1, "the rest": 1}, "shares_of_the_lowest_empty_state_percent": {"V 3d": 83, "O 2p": 10, "Ga 4s": 3, "the rest": 4}}, "structure": {"cell": {"a": 5.075, "b": 5.9, "c": 7.711, "alpha": 79.44, "beta": 71.3, "gamma": 89.74}, "sites": [["Li", "2i", 0.5004, 0.0807, 0.6679], ["Li", "2i", 0.4971, 0.2424, 0.0052], ["Li", "2i", 0.4991, 0.5919, 0.6667], ["Ga", "1a", 0, 0, 0], ["Ga", "2i", -0.003, 0.1619, 0.3334], ["V", "1c", 0, 0.5, 0], ["V", "2i", 0.0009, 0.6628, 0.3342], ["O", "2i", 0.2238, 0.1225, 0.5039], ["O", "2i", 0.2257, 0.9566, 0.1709], ["O", "2i", 0.2248, 0.2895, 0.841], ["O", "2i", 0.228, 0.7989, 0.8361], ["O", "2i", 0.225, 0.4491, 0.1739], ["O", "2i", 0.23, 0.6274, 0.5065]], "relaxed_in": "r²SCAN+U (U = 1 eV on V)", "starting_structure": "a calculated one from the Materials Project"}, "ground_state": {"method": "r²SCAN+U", "program": "our DFT code", "energy_above_hull_meV_per_atom": 33, "magnetic_order": "antiferromagnetic"}, "notes_on_the_results": {"notes": ["The remaining notes are on the crystal's structure and ground state.", "The electrons with a U may settle in several states, and this is the lowest that a search found in this cell."]}, "run_times": {"this_property": ["Our DFT code, r²SCAN+U single point with density of states (48 atoms, 4×4×4 k-mesh, 8×8×8 k-mesh for the density of states, spin-polarised): 5.4 min on 16 vCPUs (Intel Xeon)."]}}